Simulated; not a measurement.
{"material": "amorphous Ga₁O₁.₂₉N₀.₁₄ on GaN", "family": "amorphous insulators on GaN and silicon carbide", "design": {"channel": "GaN", "host": "Ga", "guest": null, "share": 0.1, "nitrogen": 0.1}, "what": "one cell of amorphous Ga₁O₁.₂₉N₀.₁₄", "formula": "Ga51N7O66", "method": "Quenched from the melt with the learned potential PET-MAD, which also gave the vibrations, and relaxed with its cell in r²SCAN (our DFT code). The gap with vibrations is from one snapshot, so its difference from the gap at rest is noisy. A gap is at Γ. It passes over one filled level for every 20 anions, and up to as many empty ones that are spread over fewer than ten atoms. The optical permittivity is from r²SCAN in VASP.", "check_against_measurements": {"summary": "Barriers for holes were compared with 18 photoemission values from three groups, mostly of simple oxides on GaN. A change of insulator within one group's values was 0.63 eV off, against 1.03 eV for predicting no change, but among the metal oxides alone it was hardly better than predicting no change. Barriers for electrons failed the same check (1.6 eV off, no better than no change), and oxynitrides, the interface's own dipole and the other properties are unchecked.", "properties": {"barrier for holes": {"bar": "missed, with an error in a change of 0.63 eV, where 0.5 was allowed and predicting no change gives 1.03", "least_change_taken_as_resolved": "0.65 eV"}}, "failed": {"barrier for electrons": "an error in a change of 1.63 eV, against a bar of 0.50 and 1.60 for predicting no change"}}, "known_limit": "Against 12 measured cases on GaN and SiC, ten of this method's conduction edges were within about 0.8 eV, as often high as low. MgO's was about 3 eV too low, and that of an oxide of Al and Ti 1.5 eV too high. So a change in the barrier for electrons between insulators was no better than predicting none.", "caveats": ["By our own rule, a cell is partly crystallised if its cations' strongest Bragg peak is over half a perfect crystal's. Glassy ones have 0.15 to 0.4 of it, and some lie between.", "The hybrid's gaps of these glasses can miss those of real films by about 2 eV either way. Silica's is 9.9 eV against a measured 8.9 (Afanas'ev and Stesmans, 2000), and MgO's barriers on GaN are 2.3 eV for holes and 0.1 for electrons, against a measured 1.2 and 2.8 (Supardan and colleagues, 2019)."], "quench_ps": 14.7, "partly_crystallised": false, "density_g_cm3": 5.141, "optical_permittivity_zz": 3.747, "gap_ev": {"r2scan": 2.382, "hse06": 3.529, "dielectric_dependent_pbe0": 4.421, "dielectric_dependent_pbe0_with_vibrations": 4.067}, "cations": {"Ga": {"anions_around": 4.373, "median_bond_angstrom": 1.891}}, "largest_force_left_ev_angstrom": 0.053, "structure_from_learned_potential": {"lattice_angstrom": [[11.529, 0.0, 0.0], [0.0, 11.529, 0.0], [0.0, 0.0, 11.529]], "sites_fractional": [["O", 0.0981, 0.5957, 0.48], ["O", 0.4014, 0.9771, 0.2494], ["Ga", 0.6248, 0.2896, 0.2484], ["O", 0.7458, 0.0021, 0.063], ["Ga", 0.3655, 0.8714, 0.6848], ["O", 0.968, 0.9369, 0.0839], ["O", 0.5361, 0.8882, 0.0205], ["Ga", 0.8564, 0.919, 0.9675], ["Ga", 0.6209, 0.822, 0.9057], ["O", 0.9126, 0.1536, 0.2157], ["O", 0.8549, 0.2709, 0.5595], ["O", 0.1586, 0.9212, 0.9247], ["Ga", 0.6193, 0.4602, 0.0729], ["Ga", 0.946, 0.5229, 0.4565], ["O", 0.2343, 0.373, 0.4045], ["Ga", 0.4074, 0.1294, 0.1757], ["O", 0.1557, 0.0337, 0.3541], ["Ga", 0.8207, 0.6357, 0.9815], ["O", 0.9899, 0.1741, 0.9715], ["Ga", 0.3694, 0.7525, 0.4435], ["O", 0.2285, 0.8197, 0.4041], ["O", 0.6762, 0.7963, 0.1798], ["O", 0.8637, 0.6317, 0.136], ["Ga", 0.185, 0.3822, 0.1002], ["O", 0.2653, 0.3319, 0.9656], ["O", 0.5699, 0.1542, 0.163], ["Ga", 0.6909, 0.6324, 0.5354], ["O", 0.2691, 0.5072, 0.6295], ["N", 0.7813, 0.7804, 0.9113], ["N", 0.4009, 0.1025, 0.0148], ["O", 0.1285, 0.6333, 0.251], ["Ga", 0.6143, 0.5704, 0.8173], ["Ga", 0.3696, 0.6892, 0.9326], ["O", 0.1838, 0.2837, 0.6681], ["O", 0.391, 0.6424, 0.3278], ["O", 0.8131, 0.3678, 0.8068], ["Ga", 0.8679, 0.8808, 0.4617], ["Ga", 0.1019, 0.8514, 0.0619], ["O", 0.2967, 0.4714, 0.177], ["O", 0.8456, 0.0393, 0.4806], ["Ga", 0.5113, 0.9657, 0.3676], ["O", 0.9253, 0.1851, 0.7599], ["Ga", 0.2403, 0.9491, 0.2515], ["Ga", 0.9935, 0.5553, 0.2038], ["O", 0.32, 0.7938, 0.8249], ["O", 0.9281, 0.9466, 0.829], ["Ga", 0.9772, 0.2828, 0.276], ["O", 0.0691, 0.3965, 0.8541], ["Ga", 0.4159, 0.5823, 0.6333], ["O", 0.53, 0.6884, 0.9018], ["Ga", 0.8601, 0.5129, 0.7414], ["O", 0.438, 0.0043, 0.7225], ["Ga", 0.5055, 0.3535, 0.6846], ["Ga", 0.2532, 0.0536, 0.9595], ["O", 0.9726, 0.5004, 0.6269], ["O", 0.6039, 0.1214, 0.8856], ["O", 0.924, 0.5691, 0.8806], ["N", 0.4786, 0.4994, 0.7625], ["O", 0.0632, 0.0627, 0.5932], ["Ga", 0.3821, 0.4347, 0.8937], ["Ga", 0.9415, 0.2995, 0.8773], ["O", 0.7015, 0.2425, 0.387], ["O", 0.6434, 0.8826, 0.7586], ["O", 0.5281, 0.0884, 0.4759], ["O", 0.0427, 0.234, 0.4156], ["Ga", 0.7726, 0.7814, 0.7308], ["Ga", 0.6943, 0.0993, 0.4688], ["O", 0.5332, 0.5801, 0.5226], ["N", 0.5217, 0.4014, 0.3187], ["O", 0.504, 0.3754, 0.9885], ["Ga", 0.1936, 0.2006, 0.3622], ["Ga", 0.5868, 0.0458, 0.034], ["O", 0.7165, 0.3638, 0.1458], ["Ga", 0.2827, 0.6379, 0.2019], ["Ga", 0.7811, 0.239, 0.7014], ["Ga", 0.5398, 0.7415, 0.1194], ["N", 0.7295, 0.6175, 0.7079], ["O", 0.0641, 0.4852, 0.0711], ["O", 0.2031, 0.8196, 0.1754], ["O", 0.6915, 0.1114, 0.646], ["Ga", 0.1433, 0.947, 0.4954], ["O", 0.3571, 0.7288, 0.6055], ["O", 0.6629, 0.0019, 0.3316], ["Ga", 0.589, 0.0357, 0.7404], ["Ga", 0.4178, 0.1964, 0.4548], ["O", 0.8494, 0.8561, 0.3032], ["Ga", 0.5445, 0.5621, 0.3321], ["Ga", 0.362, 0.3836, 0.2993], ["O", 0.6728, 0.6568, 0.3711], ["O", 0.4229, 0.3263, 0.5523], ["O", 0.4924, 0.845, 0.4586], ["Ga", 0.0186, 0.0741, 0.8312], ["O", 0.1216, 0.2688, 0.1948], ["N", 0.3512, 0.2146, 0.2988], ["O", 0.1778, 0.048, 0.112], ["O", 0.1073, 0.6588, 0.7628], ["O", 0.3818, 0.7113, 0.091], ["O", 0.5706, 0.5877, 0.1608], ["O", 0.4112, 0.2812, 0.7969], ["O", 0.23, 0.9387, 0.634], ["Ga", 0.0864, 0.7223, 0.3821], ["Ga", 0.0224, 0.1033, 0.1154], ["Ga", 0.7497, 0.9426, 0.2132], ["O", 0.787, 0.7866, 0.5665], ["Ga", 0.7303, 0.3548, 0.4953], ["O", 0.6956, 0.5356, 0.9522], ["O", 0.1, 0.7136, 0.9757], ["O", 0.0219, 0.8425, 0.4742], ["O", 0.2758, 0.1484, 0.5131], ["N", 0.1793, 0.1228, 0.8258], ["O", 0.2796, 0.558, 0.9177], ["O", 0.7855, 0.5006, 0.4895], ["Ga", 0.789, 0.7039, 0.2689], ["Ga", 0.2098, 0.1103, 0.658], ["O", 0.9273, 0.6513, 0.3509], ["Ga", 0.1876, 0.2876, 0.8289], ["Ga", 0.0842, 0.5573, 0.9194], ["Ga", 0.9566, 0.1535, 0.5218], ["Ga", 0.1208, 0.5735, 0.6335], ["Ga", 0.1583, 0.787, 0.8378], ["Ga", 0.4757, 0.2204, 0.9299], ["Ga", 0.2628, 0.3625, 0.558], ["O", 0.9534, 0.4358, 0.3101], ["O", 0.6551, 0.3395, 0.6388]]}, "structure_after_r2scan": {"lattice_angstrom": [[11.706, -0.352, 0.232], [-0.352, 11.621, -0.146], [0.232, -0.146, 11.198]], "sites_fractional": [["O", 0.098, 0.613, 0.4812], ["O", 0.386, 0.9768, 0.2368], ["Ga", 0.6185, 0.2814, 0.2456], ["O", 0.7583, 0.015, 0.055], ["Ga", 0.3641, 0.8725, 0.6972], ["O", 0.9497, 0.9443, 0.0839], ["O", 0.5388, 0.9112, 0.0378], ["Ga", 0.8581, 0.9268, 0.9538], ["Ga", 0.6376, 0.8228, 0.955], ["O", 0.911, 0.1363, 0.2243], ["O", 0.8505, 0.2749, 0.5467], ["O", 0.1572, 0.915, 0.9256], ["Ga", 0.6073, 0.4591, 0.077], ["Ga", 0.9511, 0.5314, 0.4554], ["O", 0.2322, 0.362, 0.4067], ["Ga", 0.3879, 0.1215, 0.1637], ["O", 0.1577, 0.0236, 0.3787], ["Ga", 0.811, 0.6407, 0.9858], ["O", 0.9648, 0.169, 0.9542], ["Ga", 0.3855, 0.7511, 0.4281], ["O", 0.2482, 0.8183, 0.4102], ["O", 0.6855, 0.7697, 0.1395], ["O", 0.8664, 0.6232, 0.1342], ["Ga", 0.1745, 0.3867, 0.0904], ["O", 0.2572, 0.3473, 0.9507], ["O", 0.5564, 0.1387, 0.1739], ["Ga", 0.7014, 0.6349, 0.5331], ["O", 0.2733, 0.5253, 0.6192], ["N", 0.7885, 0.7806, 0.9125], ["N", 0.3778, 0.1144, 0.0029], ["O", 0.1461, 0.6177, 0.2464], ["Ga", 0.6077, 0.5813, 0.8208], ["Ga", 0.3886, 0.7096, 0.9609], ["O", 0.1906, 0.2885, 0.6628], ["O", 0.3855, 0.6097, 0.3494], ["O", 0.8059, 0.361, 0.8046], ["Ga", 0.8751, 0.8832, 0.4613], ["Ga", 0.0857, 0.8695, 0.075], ["O", 0.2979, 0.4471, 0.1738], ["O", 0.8495, 0.0396, 0.4866], ["Ga", 0.5295, 0.9797, 0.3105], ["O", 0.9196, 0.1842, 0.7294], ["Ga", 0.2417, 0.9276, 0.2841], ["Ga", 0.9946, 0.5567, 0.2044], ["O", 0.3272, 0.7851, 0.835], ["O", 0.9223, 0.9442, 0.805], ["Ga", 0.9823, 0.2749, 0.2927], ["O", 0.056, 0.3945, 0.8495], ["Ga", 0.4222, 0.5938, 0.6353], ["O", 0.5371, 0.702, 0.9063], ["Ga", 0.8468, 0.5133, 0.739], ["O", 0.4458, 0.0042, 0.7179], ["Ga", 0.5054, 0.3589, 0.6811], ["Ga", 0.2358, 0.0604, 0.9561], ["O", 0.969, 0.5021, 0.6267], ["O", 0.6061, 0.1327, 0.8901], ["O", 0.9098, 0.5677, 0.88], ["N", 0.472, 0.5034, 0.7634], ["O", 0.067, 0.0634, 0.6127], ["Ga", 0.3832, 0.4508, 0.9084], ["Ga", 0.9296, 0.2932, 0.8651], ["O", 0.7033, 0.2418, 0.3775], ["O", 0.656, 0.8938, 0.7875], ["O", 0.5284, 0.0794, 0.4465], ["O", 0.0467, 0.2186, 0.4244], ["Ga", 0.7705, 0.7902, 0.7381], ["Ga", 0.6987, 0.0969, 0.4596], ["O", 0.543, 0.5761, 0.5237], ["N", 0.5167, 0.3825, 0.3224], ["O", 0.4945, 0.3744, 0.9877], ["Ga", 0.1994, 0.1831, 0.3915], ["Ga", 0.6095, 0.0565, 0.0367], ["O", 0.702, 0.3578, 0.1313], ["Ga", 0.298, 0.6051, 0.2071], ["Ga", 0.7653, 0.2447, 0.6905], ["Ga", 0.5365, 0.7369, 0.1869], ["N", 0.7288, 0.62, 0.7077], ["O", 0.0578, 0.4829, 0.0679], ["O", 0.1273, 0.8353, 0.223], ["O", 0.6799, 0.1135, 0.6373], ["Ga", 0.1382, 0.9412, 0.5211], ["O", 0.4017, 0.7486, 0.594], ["O", 0.6877, 0.0073, 0.3128], ["Ga", 0.5935, 0.0292, 0.7517], ["Ga", 0.4292, 0.1959, 0.4471], ["O", 0.8522, 0.8606, 0.2989], ["Ga", 0.5449, 0.5432, 0.3481], ["Ga", 0.359, 0.3667, 0.2951], ["O", 0.6806, 0.6512, 0.3631], ["O", 0.4257, 0.3316, 0.5448], ["O", 0.5067, 0.82, 0.3354], ["Ga", 0.0137, 0.0724, 0.7901], ["O", 0.0939, 0.2674, 0.1668], ["N", 0.342, 0.2031, 0.2988], ["O", 0.1546, 0.0462, 0.1058], ["O", 0.1225, 0.6391, 0.7796], ["O", 0.3836, 0.7283, 0.1284], ["O", 0.5445, 0.5737, 0.1767], ["O", 0.42, 0.2626, 0.7787], ["O", 0.2293, 0.933, 0.6525], ["Ga", 0.0935, 0.7298, 0.3631], ["Ga", 0.0215, 0.1246, 0.0987], ["Ga", 0.8188, 0.9928, 0.2105], ["O", 0.7829, 0.7915, 0.5661], ["Ga", 0.7367, 0.3586, 0.4847], ["O", 0.6833, 0.5401, 0.9547], ["O", 0.0852, 0.7158, 0.9942], ["O", 0.0226, 0.8378, 0.4791], ["O", 0.293, 0.1363, 0.5223], ["N", 0.167, 0.13, 0.827], ["O", 0.3036, 0.5737, 0.9623], ["O", 0.7907, 0.5066, 0.4841], ["Ga", 0.7901, 0.7128, 0.2532], ["Ga", 0.2305, 0.1122, 0.6697], ["O", 0.9394, 0.653, 0.3399], ["Ga", 0.174, 0.2947, 0.8242], ["Ga", 0.0588, 0.5589, 0.9221], ["Ga", 0.9548, 0.1558, 0.5492], ["Ga", 0.12, 0.5728, 0.6318], ["Ga", 0.1693, 0.7715, 0.861], ["Ga", 0.4707, 0.2193, 0.9191], ["Ga", 0.2752, 0.3759, 0.5584], ["O", 0.9592, 0.4289, 0.3155], ["O", 0.6541, 0.3465, 0.6314]]}, "run_times": ["r²SCAN and HSE06 on the channel's crystal in our DFT code (4 atoms): 11 s on 16 vCPUs (Intel Xeon).", "melt, quench and vibrations of the glass with PET-MAD, 6 runs (124 atoms): 2,705 to 3,780 s each on 4 vCPUs (AMD EPYC).", "r²SCAN relaxation of the glass in our DFT code, 6 runs (124 atoms): 162 to 2,187 s each on 16 vCPUs (AMD EPYC, Intel Xeon).", "levels of the glass in our DFT code, once with HSE06 and twice with dielectric-dependent PBE0, 6 runs (124 atoms): 413 to 1,172 s each on 16 vCPUs (AMD EPYC, Intel Xeon).", "melt and quench of the insulator on the channel with PET-MAD, 10 runs (310 atoms): 1,647 to 2,673 s each on 16 vCPUs (AMD EPYC).", "r²SCAN relaxation of the stack in our DFT code, 10 runs (400 atoms): 350 to 1,245 s each on 16 vCPUs (AMD EPYC, Intel Xeon)."]}